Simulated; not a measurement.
{"formula": "CrH2P3O10", "space_group": "P2_1/c", "property": "electric field gradients and quadrupole couplings", "method": {"name": "r²SCAN+U (U = 1 eV on Cr)", "program": "dft", "known_error": "In our tests on 74 crystals, none a known magnet or with a U, 83 quadrupole couplings lay typically 10% from the measured ones, but small ones can be far off, and in four salts with nearly degenerate d orbitals Fe's Mössbauer splittings were mostly 1.6 to 3 times too large."}, "notes": ["The gradients are for atoms at rest. Vzz is the tensor's principal value of largest size. A coupling is the size of eQVzz/h, for the isotope's tabulated quadrupole moment Q (Stone, IAEA, INDC(NDS)-0833, 2021). A site's number counts its element's sites in the structure's order.", "The gradients are those of the magnetic state, whose order, uneven filling of the orbitals or slight distortion can give a site a gradient or an asymmetry that the structure's symmetry forbids. Where it makes a site's atoms differ, the largest is given. An NQR line leaves out the hyperfine field of that order, which would split it.", "Our tests had no ²H. Where water or a CH₃, NH₃ or NH₄ group turns, a measured coupling is an average, and can be far smaller.", "The remaining notes are on the crystal's structure and ground state.", "In our tests on oxides, the gap in r²SCAN with a U missed measured ones by 0.5 eV on average, and was about as often too wide as too narrow.", "r²SCAN+U can choose the wrong magnetic order, or give one to a crystal that really has none."], "caution": "Some of these results are doubtful; see the notes after them.", "structure": {"cell": {"a": 7.367, "b": 8.723, "c": 12.39, "beta": 113}, "sites": [["Cr", "4e", 0.2452, 0.0682, 0.2063], ["H", "4e", 0.2237, 0.137, 0.4448], ["H", "4e", 0.25, 0.6822, 0.8873], ["P", "4e", 0.1423, 0.1127, 0.7935], ["P", "4e", 0.2081, 0.6179, 0.4781], ["P", "4e", 0.353, 0.1085, 0.6359], ["O", "4e", 0.0108, 0.1447, 0.0761], ["O", "4e", 0.0752, 0.5803, 0.7509], ["O", "4e", 0.1983, 0.2206, 0.3142], ["O", "4e", 0.2025, 0.0826, 0.5085], ["O", "4e", 0.228, 0.0396, 0.7071], ["O", "4e", 0.2564, 0.0286, 0.9135], ["O", "4e", 0.299, 0.5837, 0.6064], ["O", "4e", 0.3237, 0.7541, 0.4555], ["O", "4e", 0.3992, 0.2257, 0.1688], ["O", "4e", 0.4704, -0.0078, 0.3395]], "relaxed_in": "r²SCAN+U (U = 1 eV on Cr)", "starting_structure": "a calculated one from the Materials Project"}, "values": {"sites": {"Cr": {"Vzz_1e21_V_per_m2": -1.39, "asymmetry": 0.19, "isotope": "53Cr", "quadrupole_coupling_size_MHz": 5.03, "highest_NQR_line_MHz": 2.53}, "H1": {"Vzz_1e21_V_per_m2": 3.32, "asymmetry": 0.08, "isotope": "2H", "quadrupole_coupling_size_MHz": 0.23, "highest_NQR_line_MHz": 0.177}, "H2": {"Vzz_1e21_V_per_m2": 3.55, "asymmetry": 0.1, "isotope": "2H", "quadrupole_coupling_size_MHz": 0.245, "highest_NQR_line_MHz": 0.19}, "P1": {"Vzz_1e21_V_per_m2": -5.28, "asymmetry": 0.59}, "P2": {"Vzz_1e21_V_per_m2": 5.94, "asymmetry": 0.7}, "P3": {"Vzz_1e21_V_per_m2": 6.34, "asymmetry": 0.6}, "O1": {"Vzz_1e21_V_per_m2": 9.74, "asymmetry": 0.18, "Vzz_axis": "towards a neighbouring P", "isotope": "17O", "quadrupole_coupling_size_MHz": 6.03, "highest_NQR_line_MHz": 1.8}, "O2": {"Vzz_1e21_V_per_m2": 9.45, "asymmetry": 0.47, "Vzz_axis": "towards a neighbouring P", "isotope": "17O", "quadrupole_coupling_size_MHz": 5.85, "highest_NQR_line_MHz": 1.69}, "O3": {"Vzz_1e21_V_per_m2": 9.31, "asymmetry": 0.59, "Vzz_axis": "towards a neighbouring P", "isotope": "17O", "quadrupole_coupling_size_MHz": 5.76, "highest_NQR_line_MHz": 1.63}, "O4": {"Vzz_1e21_V_per_m2": 13.0, "asymmetry": 0.8, "Vzz_axis": "at 30° to the line to its nearest atom, an H", "isotope": "17O", "quadrupole_coupling_size_MHz": 8.05, "highest_NQR_line_MHz": 2.2}, "O5": {"Vzz_1e21_V_per_m2": 13.8, "asymmetry": 0.37, "Vzz_axis": "at 23° to its shortest bond (to P)", "isotope": "17O", "quadrupole_coupling_size_MHz": 8.53, "highest_NQR_line_MHz": 2.49}, "O6": {"Vzz_1e21_V_per_m2": 13.6, "asymmetry": 0.33, "Vzz_axis": "at 22° to its shortest bond (to P)", "isotope": "17O", "quadrupole_coupling_size_MHz": 8.42, "highest_NQR_line_MHz": 2.47}, "O7": {"Vzz_1e21_V_per_m2": 9.7, "asymmetry": 0.26, "Vzz_axis": "towards a neighbouring P", "isotope": "17O", "quadrupole_coupling_size_MHz": 6.01, "highest_NQR_line_MHz": 1.78}, "O8": {"Vzz_1e21_V_per_m2": 13.2, "asymmetry": 0.72, "Vzz_axis": "at 30° to the line to its nearest atom, an H", "isotope": "17O", "quadrupole_coupling_size_MHz": 8.15, "highest_NQR_line_MHz": 2.26}, "O9": {"Vzz_1e21_V_per_m2": 9.86, "asymmetry": 0.35, "Vzz_axis": "at 13° to its shortest bond (to P)", "isotope": "17O", "quadrupole_coupling_size_MHz": 6.1, "highest_NQR_line_MHz": 1.79}, "O10": {"Vzz_1e21_V_per_m2": 10.1, "asymmetry": 0.25, "Vzz_axis": "towards a neighbouring P", "isotope": "17O", "quadrupole_coupling_size_MHz": 6.23, "highest_NQR_line_MHz": 1.85}}}, "ground_state": {"method": "r²SCAN+U", "program": "dft", "energy_above_hull_meV_per_atom": 0, "magnetic_order": "ferromagnetic", "kind_of_order_is_decided_in_this_method": false}, "notes_on_the_results": {"notes": ["By Löwdin's projections, O5's p orbital along the axis of Vzz holds 1.48 electrons, and the two across it 1.81 each on average; O6's p orbital along the axis of Vzz holds 1.48 electrons, and the two across it 1.81 each on average; O8's p orbital along the axis of Vzz holds 1.44 electrons, and the two across it 1.80 each on average. These counts move charge from anions to cations, so they compare only between sites with like neighbours, and to about 0.03 electron. In our tests such counts followed large changes of a gradient, but not always those of about 10%.", "Where the asymmetry is near 1, Vzz's sign and axis say little.", "The remaining notes are on the crystal's structure and ground state.", "The magnetic order is undecided, since the lowest states are too close to rank with confidence."]}, "run_times": {"this_property": ["r²SCAN+U single point with electric field gradients (64 atoms, 60 k-points, spin-polarised): 85 s on 16 vCPUs (AMD EPYC).", "r²SCAN+U single point (64 atoms, 60 k-points, spin-polarised): 1.7 min on 16 vCPUs (AMD EPYC).", "Together these used 50 vCPU-minutes."]}}